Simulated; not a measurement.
{"formula": "K2LiInAs2", "space_group": "Cmce", "property": "point defect", "of": {"defect": "Pm on In's site"}, "method": {"name": "r²SCAN+rVV10 supercell at one k-point, searched from several starting structures in PBEsol, corrected for its size, and set against HSE06's band edges, with the 4f electrons of Pm held in the core, as many as Pm³⁺ has", "program": "VASP 6.6.1, with our DFT code for the band edges and the permittivity, and pydefect 0.10.1 for the correction", "known_error": "This sort of defect wasn't checked systematically, but donors' levels deeper than 0.1 eV were 0.4 eV from measured ones on average, and anion vacancies' 0.6 eV; any level at which the 4f shell of Pm gains or loses an electron is missing, and so is any charge that needs one; formation energies were 0.5 eV off for Schottky and Frenkel pairs, nearly all in halides, and a like calculation of neutral oxygen vacancies was 0.8 eV off."}, "notes": ["Charges from +2 to −2 were calculated, in a supercell of 48 atoms whose images lie 11.9 Å apart. There, at one mean-value k-point, away from Γ, VASP relaxed 15 defect structures with PBEsol, and then, with r²SCAN+rVV10, the best at each charge that the defect held. A relaxation stops, often at its first step in the second functional, once it is predicted to gain under 4 meV more in the first or 8 meV in the second, and that gain is counted. One that runs out of steps may have up to 50 meV left. The size correction (after Kumagai and Oba) uses a static permittivity of 9.0 to 14.0 by axis.", "The 4f electrons of Pm are held in the core, so any band edge, level or trapping that they would bring is left out.", "The remaining notes are on the crystal's structure and ground state.", "The gap in r²SCAN+rVV10 is typically 20 to 30% too narrow, by our tests."], "caution": "Some of these results are doubtful; see the notes after them.", "structure": {"cell": {"a": 12.818, "b": 15.461, "c": 6.367}, "sites": [["K", "8e", 0.25, 0.1766, 0.25], ["K", "8f", 0, 0.1741, 0.7263], ["Li", "8d", 0.3805, 0, 0], ["In", "8d", 0.1319, 0, 0], ["As", "8e", 0.25, 0.3987, 0.25], ["As", "8f", 0, 0.0984, 0.2312]], "relaxed_in": "r²SCAN+rVV10", "starting_structure": "a measured one from the Crystallography Open Database"}, "values": {"host_band_gap_eV": 1.42, "stable_charges": [0], "transition_levels": [], "formation_energy_with_fermi_level_at_valence_band_top_eV": {"0": 0.4, "-1": 2.55}, "formation_energy_with_fermi_level_in_mid_gap_eV": 0.4, "growth_for_these_energies": {"favours_the_defect": "most", "chemical_potentials_from_elements_at_0_K_eV": {"Pm": -2.7, "In": -1.07}, "in_equilibrium_with": ["solid K₃As from the Materials Project", "solid PmAs (structure by analogy)", "solid KLi₂As from the Materials Project"]}}, "ground_state": {"method": "r²SCAN+rVV10", "program": "our DFT code", "energy_above_hull_meV_per_atom": 0, "magnetic_order": "none"}, "notes_on_the_results": {"notes": ["Aligned by the mean electrostatic potential, HSE06's valence-band top lies 0.18 eV below r²SCAN+rVV10's, and its conduction-band bottom 0.08 eV above r²SCAN+rVV10's, whose gap is 1.15 eV with the supercell's settings. Unless it is said below, a deep level stays put while those edges move, so its depth changes by that edge's shift.", "The defect is neutral at every Fermi level, with no level in the gap.", "At a charge of 0, it has 4 As at 2.82 Å, 3 Li at 3.29 to 3.32 Å and 1 In at 3.34 Å, where In had 4 As at 2.70 Å, 3 Li at 3.19 Å and 1 In at 3.38 Å.", "With the Fermi level at the valence-band top, the formation energy is 4.92 eV at a charge of −2. By these runs that charge is never stable, and in a larger cell the defect may not keep it.", "At a charge of −1, where it isn't stable, the last carriers may be the band's own, which only so small a cell holds near the defect. An electron that might trap itself beside it wasn't sought. Only the nearest neighbours are listed, so longer bonds may be left out."]}, "run_times": {"this_property": ["Our DFT code, r²SCAN single point (24 atoms, 16 k-points): 22 s on 4 vCPUs (AMD EPYC).", "Our DFT code, r²SCAN single point (24 atoms, 72 k-points): 12 s on 16 vCPUs (AMD EPYC).", "Our DFT code, r²SCAN single point with band energies (24 atoms, 16 k-points, bands at 31 k-points): 12 s on 16 vCPUs (AMD EPYC).", "Our DFT code, r²SCAN single point with band energies, 3 runs (24 atoms, 16 k-points): from 27 s (bands at 9 k-points) to 31 s (bands at 5 k-points) on 4 vCPUs (AMD EPYC), summing to 86 s.", "Our DFT code, HSE06 single point with band energies (24 atoms, 45 k-points, bands at 1 k-point): 5.1 min on 32 vCPUs (AMD EPYC).", "Our DFT code, r²SCAN single point with band energies (24 atoms, 45 k-points, bands at 4 k-points): 12 s on 16 vCPUs (AMD EPYC).", "Our DFT code, r²SCAN DFPT Γ-point phonons, permittivity and Born charges with their ground state (24 atoms, 45 k-points, further k-points of its own for the field's response): 2.9 min on 16 vCPUs (AMD EPYC).", "pydefect, finite-size charge corrections, 14 runs: 2 s each on 4 vCPUs (Intel Xeon), summing to 28 s.", "Its runs, timed or not, include those on the perfect crystal, and any on an element, but not those behind its hull of competing phases."]}}